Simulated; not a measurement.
{"formula": "Rb3Ac3UTe8", "space_group": "R-3m", "property": "magnetic ground state among collinear orders", "method": {"name": "r²SCAN+rVV10", "program": "dft", "known_error": "On compounds of Ce, Yb and the actinides in our tests, it told rightly whether a magnet has a net moment or is an antiferromagnet in 29 of 41, and gave moments to 30 of 43 that have no magnetic order."}, "notes": ["The moments are spins alone, and a site's is that within a sphere whose radius is about 0.4 of its atom's shortest bond.", "A label such as Te2 counts that element's sites, in the structure's order.", "A partly filled 5f shell has several states in r²SCAN, and a calculation can end in one that is up to 0.1 eV per atom above the lowest, with another gap and another ranking of the magnetic orders.", "The moments on uranium are the spins alone, without the orbital moment, which opposes the spin and is usually as large or larger. The real moments on uranium, and their order, may be quite different, or they may vanish.", "Spin–orbit coupling, which is left out, splits the 5f bands of uranium, and may change the band gap markedly.", "With moments on an open 5f shell, the gap in r²SCAN+rVV10 was typically one to two thirds of HSE06's in our tests, both without spin–orbit coupling, which may narrow them."], "caution": "Some of these results are doubtful; see the notes after them.", "structure": {"cell": {"a": 9.525, "c": 25.578}, "sites": [["Rb", "9d", 0.5, 0, 0.5], ["Ac", "9e", 0.5, 0, 0], ["U", "3a", 0, 0, 0], ["Te", "6c", 0, 0, 0.2606], ["Te", "18h", 0.1562, 0.8438, 0.0681]], "relaxed_in": "r²SCAN+rVV10", "starting_structure": "a calculated one from the Alexandria database"}, "values": {"magnetic_order": "ferromagnetic", "kind_of_order_is_decided_in_this_method": false, "net_moment_μB_per_formula_unit": 2.0, "magnetisation_T": 0.035, "site_moments_μB": {"U": 2.16, "Te2": -0.04}, "list_of_orders_from_another_structure_or_filling": [{"order": "spins opposed in 2/3 of the U–U pairs at 9.51 Å and 2/3 at 10.16 Å", "energy_meV_per_magnetic_atom": -64}, {"order": "spins opposed in 2/3 of the U–U pairs at 9.51 Å and 1/3 at 10.16 Å", "energy_meV_per_magnetic_atom": -64}, {"order": "parallel spins", "energy_meV_per_magnetic_atom": 0}, {"order": "spins opposed in none of the U–U pairs at 9.51 Å and all at 10.16 Å", "energy_meV_per_magnetic_atom": 0.0}]}, "ground_state": {"method": "r²SCAN+rVV10", "program": "dft", "energy_above_hull_meV_per_atom": 47}, "notes_on_the_results": {"notes": ["By their coarse meshes of k-points, the list's energies can be several meV off.", "The magnetic order is undecided, since the lowest states are too close to rank with confidence. One of them has opposed spins and no net moment, and the values are for another.", "This is the lowest state found from seven collinear starts. The list's distances and energies, per U, are from rougher runs with fewer k-points, on the structure to which parallel spins first relaxed. With the two compared states relaxed and with the full k-points, the best other state lies within 0.1 meV per U of it. The list leaves out the state without moments, which lies at +1158. In the list, the states at 0 and 0.0 are metals.", "Parallel spins gain 91 meV per U on leaving the crystal's symmetry, under which the electrons share a degenerate level's orbitals equally. That comes from filling some of those orbitals rather than others, together with the distortion, and mostly from the filling if the atoms hardly move.", "Spin–orbit coupling, which the search of orders leaves out, splits an f shell's levels by itself, so the real crystal may gain nothing by distorting.", "A distortion to a lower symmetry shifts atoms by up to 0.03 Å, which is averaged out in the structure that is given. Before that averaging, half of U has 6 Te (2 at 3.09 and 4 at 3.12 Å) and half has 6 Te (4 at 3.10 and 2 at 3.14 Å).", "The list is from before parallel spins gained 91 meV per U, so its differences hold much of that gain, and aren't couplings of the spins.", "Its bands and formation energy have no values with spin–orbit coupling, since the further runs for that didn't find the crystal's gap again, even without the coupling.", "The sizes of their spin moments in μB with the coupling, and in brackets without it, are: U 2.00 (2.15), net 1.91 (2.00) per formula unit."]}}